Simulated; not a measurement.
{"material": "I4/mcm Zr₂Ni(110) on Fm-3m Ac(111)", "family": "joints between two conductors", "design": {"substrate": "Ac", "film": "Zr2Ni", "fit": 1}, "method": "One abrupt interface between two stoichiometric slabs in vacuum, at 0 K, with the film strained to the substrate. Indices are on the axes of each space group's standard setting. Each crystal was relaxed beforehand in r²SCAN+rVV10 in VASP. The learned potential PET-MAD ranked its faces and endings, and with D3 chose the arrangement, and but for magnetic metals and some other magnets set the film's thinning and inner displacements and each slab's far face, which DFT holds as they are. r²SCAN+rVV10 in our DFT code (PAW, 480 eV, dipole correction) relaxed up to 6 Å on each side of the interface, and the same atoms of each slab alone, for up to three pairs of endings. The values are those of the pair with the highest work of separation less the cost of its two cuts, which is the potential's less what the bare slabs gain in DFT.", "check_against_measurements": {"summary": "The works were compared with published values for 30 pairs. The 6 pairs of solid elements, whose values rest on estimated surface energies, were 0.27 J/m² off (root mean square), but the 24 of a metal on a carbide, nitride or boride, mostly measured as liquid drops and then raised by 28% (the median by which the solid metals' calculated surface energies exceed their liquids' measured surface tensions), were 1.3 J/m² too high on average, and their differences hardly beat predicting none (1.15 against 1.26 J/m²). The work functions of 41 faces, nearly all of elements, were 0.31 eV off, and 0.11 eV too low on average. Works between other compounds, and the distance, are unchecked. About a fifth of the library was added after this comparison: most of its magnets, ordered alloys and semimetals, every crystal of over 24 atoms, and those with Pr, Nd or a noble gas.", "properties": {"work of separation": {"bar": "missed, with an error in a change of 1.18 J/m², against a bar of 0.45 and 1.44 for predicting no change", "least_change_taken_as_resolved": "1.45 J/m²"}, "contact potential": {"bar": "missed, with an error in a change of 0.41 eV, against a bar of 0.30 and 0.82 for predicting no change", "least_change_taken_as_resolved": "0.45 eV"}}}, "warnings": ["Nothing tests how far the two crystals would react in time, or whether this interface could be grown. Other faces, endings or oxygen contents can give very different values."], "caution": "Some of these results are doubtful; see the notes after them.", "substrate": {"formula": "Ac", "space_group": "Fm-3m", "lattice_lengths_A": [5.657, 5.657, 5.657], "face": "(111)", "cells_in_the_ending": 1, "outer_planes_before_relaxing": "Ac, Ac at 3.3 Å", "bare_work_function_eV": 3.16}, "film": {"formula": "Zr2Ni", "space_group": "I4/mcm", "lattice_lengths_A": [6.451, 6.451, 5.235], "face": "(110)", "cells_in_the_ending": 1, "outer_planes_before_relaxing": "Zr, Ni₂ at 0.8 Å, Zr at 1.6 Å", "on_the_relaxed_bare_face": "each element's outermost atom lies at a depth of 0.0 Å for Zr and 0.6 Å for Ni", "note": "The lattice lengths are the unstrained crystal's, and the bare levels the strained film's.", "bare_work_function_eV": 3.62}, "fit": "4 cells of Zr₂Ni(110) on 7 of Ac(111), with [1-11] along [2-31], in 97.0 Å² and 100 atoms; the film is strained by +1.1% and +0.5% in the plane and −0.7% along its normal", "values": {"work_of_separation_J_per_m2": 2.26, "shortest_distance_across_A": 2.77, "contact_potential_eV": 0.45}, "standard_errors": {}, "definitions": {"work_of_separation_J_per_m2": "The energy to part the interface into two relaxed slabs, with the film still strained.", "shortest_distance_across_A": "The shortest distance between an atom of the substrate and one of the film.", "contact_potential_eV": "The film's work function less the substrate's, on the bare faces that join."}, "search": ["the learned potential PET-MAD, with D3's dispersion, relaxed 32 placings of 2 pairs of endings, and has a work of separation of 2.63 J/m² for this one", "Zr₂Ni ends, before relaxing and in one cell of its face, in Zr, Ni₂ at 0.8 Å, Zr at 1.6 Å"], "other_endings": ["in the same DFT with Zr₂Ni ending in Zr₂, Zr at 1.5 Å, Ni₂ at 2.3 Å, which ranks 0.09 J/m² behind: contact potential +0.35 eV and work of separation 2.18 J/m², with a bare work function of 3.51 eV for Zr₂Ni and Zr–Ac nearest across (its joined cell's furthest atom, of Ac, moved 0.62 Å; less sure, for a rearranged bare slab)"], "bonding": "shortest distance across 2.77 Å (Ni–Ac, the film's atom first); contacts within 1.17 times their covalent radii and 0.7 Å of both atoms' shortest: Ni–Ac 13.4 per nm² at 2.77–3.64 Å, Zr–Ac 10.3 per nm² at 3.12–3.65 Å", "structure": {"cell_A": [[-2.0, 10.393, 0.0], [-8.0, -6.929, 0.0], [0.0, 0.0, 38.4]], "symbols": "Ac Ac Ac Ac Ac Ac Ac Ac Ac Ac Ac Ac Ac Ac Ac Ac Ac Ac Ac Ac Ac Ac Ac Ac Ac Ac Ac Ac Zr Zr Zr Ni Ni Zr Zr Zr Zr Ni Ni Zr Zr Zr Zr Ni Ni Zr Zr Zr Zr Ni Ni Zr Zr Zr Zr Ni Ni Zr Zr Zr Zr Ni Ni Zr Zr Zr Zr Ni Ni Zr Zr Zr Zr Ni Ni Zr Zr Zr Zr Ni Ni Zr Zr Zr Zr Ni Ni Zr Zr Zr Zr Ni Ni Zr Zr Zr Zr Ni Ni Zr", "substrate_atoms": 28, "positions_from_the_learned_potential_A": [[-6.03, -3.45, 7.6], [-4.02, -2.31, 10.69], [-6.14, -1.21, 14.28], [-5.83, -4.48, 16.8], [-8.03, 0.01, 7.6], [-6.02, 1.15, 10.69], [-7.61, 2.57, 14.28], [-8.92, 0.44, 17.0], [-4.03, 0.01, 7.6], [-2.02, 1.15, 10.69], [-3.67, 2.2, 13.93], [-5.06, 0.97, 17.06], [-6.03, 3.48, 7.6], [-4.02, 4.62, 10.69], [-5.9, 5.94, 13.66], [-4.55, 4.53, 16.97], [-0.03, 0.01, 7.6], [-8.02, 4.62, 10.69], [-7.88, -4.61, 13.67], [-0.6, 0.16, 16.87], [-2.03, 3.48, 7.6], [-8.02, -2.31, 10.69], [-2.08, 5.82, 13.82], [-1.15, 3.82, 16.99], [-4.03, 6.94, 7.6], [-2.02, 8.08, 10.69], [-1.74, -1.09, 13.64], [-3.23, -2.1, 16.71], [-3.41, 2.7, 30.79], [-1.54, 0.54, 30.8], [-4.47, -0.12, 29.64], [-2.97, 4.21, 28.72], [-4.97, 2.48, 28.72], [-2.47, 1.61, 27.95], [-5.45, 1.02, 26.45], [-3.48, -1.26, 26.45], [-2.46, 1.61, 24.94], [-4.97, 2.48, 24.17], [-2.97, 4.21, 24.17], [-4.47, -0.12, 23.39], [-3.47, 2.77, 21.93], [-1.48, 0.46, 21.9], [-4.45, -0.2, 20.41], [-1.99, -0.96, 19.43], [-4.04, -2.78, 19.47], [-2.51, 1.66, 19.14], [-4.41, 7.9, 30.79], [-2.54, 5.74, 30.8], [-5.47, 5.08, 29.64], [-1.97, -0.98, 28.72], [-3.97, -2.72, 28.72], [-3.47, 6.81, 27.95], [-6.45, 6.21, 26.45], [-4.48, 3.94, 26.45], [-3.46, 6.81, 24.94], [-3.97, -2.72, 24.17], [-1.97, -0.99, 24.17], [-5.48, 5.08, 23.4], [-4.47, 7.96, 21.91], [-2.48, 5.68, 21.91], [-5.53, 5.08, 20.42], [-2.97, 4.23, 19.58], [-4.98, 2.52, 19.54], [-3.48, 6.83, 19.14], [-7.41, -0.77, 30.79], [-5.54, -2.92, 30.8], [-8.47, -3.58, 29.64], [-6.97, 0.75, 28.72], [-8.97, -0.98, 28.72], [-6.47, -1.85, 27.95], [-1.45, 4.48, 26.45], [-7.48, -4.72, 26.45], [-6.46, -1.85, 24.94], [-8.97, -0.99, 24.17], [-6.97, 0.75, 24.17], [-8.46, -3.58, 23.41], [-7.46, -0.69, 21.85], [-5.48, -2.98, 21.86], [-8.43, -3.56, 20.45], [-6.0, -4.45, 19.6], [-7.92, -6.08, 19.54], [-6.47, -1.78, 18.87], [-8.41, 4.43, 30.79], [-6.54, 2.27, 30.8], [-9.48, 1.62, 29.64], [-5.97, -4.45, 28.72], [-7.97, -6.18, 28.72], [-7.47, 3.34, 27.95], [-2.45, 9.68, 26.45], [-8.48, 0.48, 26.45], [-7.46, 3.34, 24.94], [-7.97, -6.18, 24.17], [-5.97, -4.45, 24.17], [-9.46, 1.62, 23.39], [-8.45, 4.47, 21.88], [-6.48, 2.18, 21.86], [-9.5, 1.69, 20.4], [-6.98, 0.74, 19.48], [-8.97, -1.02, 19.54], [-7.46, 3.25, 18.87]], "relaxed_positions_A": [[-6.03, -3.45, 7.6], [-4.02, -2.31, 10.69], [-6.06, -1.3, 14.12], [-5.88, -5.21, 17.03], [-8.03, 0.01, 7.6], [-6.02, 1.15, 10.69], [-7.96, 2.3, 14.02], [-9.39, 0.96, 17.39], [-4.03, 0.01, 7.6], [-2.02, 1.15, 10.69], [-3.91, 2.18, 14.02], [-5.69, 1.05, 17.33], [-6.03, 3.48, 7.6], [-4.02, 4.62, 10.69], [-5.95, 5.73, 13.85], [-4.26, 4.4, 17.29], [-0.03, 0.01, 7.6], [-8.02, 4.62, 10.69], [-7.97, -4.69, 13.83], [-1.35, 0.57, 16.95], [-2.03, 3.48, 7.6], [-8.02, -2.31, 10.69], [-2.04, 5.71, 13.95], [-0.59, 4.2, 17.24], [-4.03, 6.94, 7.6], [-2.02, 8.08, 10.69], [-1.95, -1.3, 13.81], [-3.7, -2.15, 17.28], [-3.57, 2.78, 31.18], [-1.7, 0.62, 31.19], [-4.64, -0.04, 30.03], [-3.14, 4.3, 29.1], [-5.14, 2.56, 29.1], [-2.63, 1.69, 28.33], [-5.62, 1.1, 26.84], [-3.65, -1.18, 26.84], [-2.63, 1.69, 25.33], [-5.13, 2.56, 24.56], [-3.13, 4.29, 24.55], [-4.63, -0.03, 23.8], [-3.64, 2.85, 22.3], [-1.65, 0.57, 22.27], [-4.58, -0.07, 20.82], [-2.13, -0.89, 19.76], [-4.11, -2.73, 19.95], [-2.73, 1.79, 19.49], [-4.57, 7.98, 31.18], [-2.7, 5.82, 31.19], [-5.64, 5.16, 30.03], [-2.14, -0.9, 29.1], [-4.14, -2.63, 29.1], [-3.63, 6.89, 28.33], [-6.62, 6.29, 26.84], [-4.65, 4.02, 26.84], [-3.63, 6.89, 25.33], [-4.13, -2.64, 24.56], [-2.13, -0.9, 24.55], [-5.64, 5.15, 23.8], [-4.64, 8.05, 22.31], [-2.64, 5.76, 22.33], [-5.69, 5.12, 20.78], [-3.06, 4.32, 19.9], [-5.16, 2.59, 19.84], [-3.59, 6.87, 19.6], [-7.57, -0.68, 31.18], [-5.7, -2.84, 31.19], [-8.64, -3.5, 30.03], [-7.14, 0.83, 29.1], [-9.14, -0.9, 29.1], [-6.63, -1.77, 28.33], [-1.62, 4.56, 26.84], [-7.65, -4.64, 26.84], [-6.63, -1.77, 25.33], [-9.13, -0.91, 24.56], [-7.13, 0.83, 24.55], [-8.63, -3.5, 23.8], [-7.62, -0.62, 22.28], [-5.64, -2.92, 22.3], [-8.59, -3.55, 20.8], [-6.14, -4.38, 19.84], [-8.14, -6.05, 19.75], [-6.57, -1.75, 19.5], [-8.57, 4.51, 31.18], [-6.7, 2.35, 31.19], [-9.64, 1.7, 30.03], [-6.14, -4.37, 29.1], [-8.14, -6.1, 29.1], [-7.63, 3.42, 28.33], [-2.62, 9.76, 26.84], [-8.65, 0.56, 26.84], [-7.63, 3.43, 25.33], [-8.13, -6.1, 24.56], [-6.13, -4.37, 24.55], [-9.64, 1.7, 23.82], [-8.63, 4.57, 22.28], [-6.64, 2.27, 22.29], [-9.72, 1.79, 20.87], [-7.19, 0.79, 19.88], [-9.11, -0.92, 19.87], [-7.65, 3.28, 19.49]], "largest_force_eV_per_A": 0.057}, "notes_on_the_results": {"warnings": ["The joined cell has rearranged, moving an atom of Ac in Ac by 2.2 Å, and another search could end elsewhere.", "Alone, the slab of Ac has rearranged, moving an atom of Ac by 2.3 Å. Its bare levels are that slab's, and the work is measured against it."]}, "run_times": ["structure search with the learned potential PET-MAD and D3 (100 atoms): 135 s on 16 vCPUs (AMD EPYC).", "r²SCAN+rVV10 relaxation of a slab in our DFT code, 5 runs (28 to 100 atoms): 180 to 4,369 s each on 16 vCPUs (AMD EPYC).", "r²SCAN+rVV10 single point of a slab in our DFT code, 2 runs (100 atoms): 710 to 1,229 s each on 60 vCPUs (Intel Xeon).", "r²SCAN+rVV10 single point of a slab in our DFT code (28 atoms): 163 s on 16 vCPUs (AMD EPYC).", "r²SCAN+rVV10 relaxation of a slab in our DFT code, 2 runs (72 atoms): 36 to 105 s each on 16 vCPUs (AMD EPYC).", "r²SCAN+rVV10 single point of a slab in our DFT code, 2 runs (72 atoms): 58 to 138 s each on 16 vCPUs (AMD EPYC).", "a step, with no result as it stopped with an error, 4 runs: 3 to 4 s each on 16 vCPUs (AMD EPYC)."]}